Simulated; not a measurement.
{"formula": "HfRh4Zn2In", "space_group": "P4/mmm", "property": "optical response and colour of a metal", "method": {"name": "r²SCAN", "program": "dft", "known_error": "In our tests on 21 metals, its reflectance near 633 nm missed the measured one by 4 percentage points in the median, but by 19 to 28 in copper, TiN and AuAl₂, and in an earlier test by 38 in VN."}, "notes": ["The spectrum is that of independent particles, without local fields or spin–orbit coupling. The free electrons' damping isn't calculated, but taken as 0.1 eV. The transitions between bands are smeared by 0.1 eV, and their lifetimes, which would smooth peaks and dips, are left out.", "A reflectance is a flat surface's at normal incidence, and the colour is that of its mirror reflection in daylight. They and ε are means over polarisations. The film is free-standing and has that mean ε, and the sunlight is AM1.5G. The sphere is far smaller than the wavelength, and a value for a range is a mean over photon energy.", "The lowest plasmon is taken as the first energy at which ε₁ rises through zero with an ε₂ under 2, or under 5 if that zero is sharp. The strongest peak of energy loss can lie far higher. Over 8 eV ε₁ often grazes zero, so the plasmon can be many eV wide, and another zero could have counted. Its energy hasn't been tested against measurement."], "values": {"unscreened_plasma_energy_of_free_electrons_eV": 3.72, "least_unscreened_plasma_energy_over_polarisations_eV": 3.66, "polarisation_of_plasmon_and_onset": "none, as they are those of the mean ε", "lowest_plasmon_eV": 13.62, "interband_onset_eV": null, "reflectance_percent": {"450 nm": 51, "550 nm": 50, "633 nm": 52, "650 nm": 52}, "permittivity_at_633_nm": {"ε1": 4.6, "ε2": 21}, "interband_ε2": {"0.5 eV": 24, "0.75 eV": 24, "1 eV": 25, "1.25 eV": 25, "1.5 eV": 25, "2 eV": 21, "3 eV": 15, "5 eV": 9.2}, "colour_CIELAB": {"L*": 77, "a*": 0, "b*": 0, "C*": 0}, "sunlight_absorbed_by_an_opaque_piece_percent": 47, "daylight_through_a_10_nm_film_percent": 22, "width_of_hyperbolic_range_eV": 0.0, "absorption_of_a_small_sphere_in_water_um2_per_um3": {"400 to 700 nm": 13, "700 to 1350 nm": 4.8}, "mean_interband_ε2_from_800_to_2500_nm": 25}, "structure": {"cell": {"a": 4.375, "c": 6.26}, "sites": [["Hf", "1a", 0, 0, 0], ["Rh", "4i", 0, 0.5, 0.2498], ["Zn", "1b", 0, 0, 0.5], ["Zn", "1c", 0.5, 0.5, 0], ["In", "1d", 0.5, 0.5, 0.5]], "relaxed_in": "r²SCAN", "starting_structure": "a calculated one from the Open Quantum Materials Database"}, "ground_state": {"method": "r²SCAN", "program": "dft", "energy_above_hull_meV_per_atom": 0, "magnetic_order": "none"}, "notes_on_the_results": {"notes": ["The free electrons' plasma energy is 3.72 eV (3.7 across c and 3.8 along c). The mean ε₁ first rises through zero at 0.69 eV, but with an ε₂ of 28 that is too damped to count as a plasmon. The lowest zero that is sharp, or has little loss, is the plasmon at 13.62 eV.", "Up to 8 eV, the mean ε₂ of the transitions between bands has a local peak of 11 at 5.4 eV. It is already over 1 at 0.3 eV, the lowest energy that is looked at, so no onset is given. A clear window, in which it stays under 1 just above the plasmon, is looked for only where the plasmon lies under 5 eV.", "At 633 nm, by axis, ε is 1.4 + 24i across c and 11 + 15i along c. Depending on the polarisation, it reflects 56% across c and 44% along c, a contrast of 12 points.", "The absorption of a small sphere of it in water has no strong, clear peak between 0.5 and 5 eV, but rises to 44 μm² per μm³ by 5 eV. The sphere's plasmon needs ε₁ near −3.5 and a small ε₂.", "From 2.54 eV to 3.98 eV, ε₁ is negative for one polarisation and positive for another, and that is the widest of several such stretches. But to count as hyperbolic it has to be larger in size than ε₂ in both, and no such range is 0.05 eV wide. Within that stretch it comes nearest at 2.64 eV, where ε is 2.5 + 16i across c and −5.0 + 24i along c."]}, "run_times": {"this_property": ["r²SCAN single point with independent-particle optics (8 atoms, 490 k-points, 62 empty bands, k·p interpolation between the k-points): 29 min on 4 vCPUs (AMD EPYC)."]}}